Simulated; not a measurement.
{"material": "amorphous Ta₅₇Zr₄₃ oxide", "family": "amorphous high-κ oxides", "design": {"base": "Zr", "second": "Ta", "second_percent": 57, "third": null, "third_percent": 0, "fourth": null, "fourth_percent": 0, "nitrogen": 0}, "nominal_atomic_percent": {"O": 69.56, "Ta": 17.35, "Zr": 13.09}, "method": "One cell of this glass, which learned potentials quenched from the melt and DFT then relaxed. One cell's values scatter about the glass's. Springs kept the hot anions from pairing. So fast a quench leaves more disorder than a real glass has, and the composition may really crystallise or unmix. VASP then calculated the cells in r²SCAN+rVV10 at one k-point, without spin. A learned potential proposes how the ions follow a strain or a field, and directions in which it slides are pinned. That can leave one cell's modulus a fifth too high. The moduli are Voigt's averages, an upper bound. Neighbours are counted within 1.32 times the cation's usual distance to its three nearest anions, and their means are over the cations. The mean bond length averages each kind of bond's median. The formation energy is from the elements' crystals and molecules, with no correction. The electrons' responses are plain r²SCAN's. The spectrum is of independent electrons on a finer mesh, with the empty bands raised by HSE06's shift. Tauc's line is fitted where α is 30,000 to 200,000 per cm, and no gap is given where it ends well below the cells' lowest transitions. The index is at 633 nm, from ε∞ in a finite field, with that spectrum's dispersion.", "check_against_measurements": {"summary": "Against measurements on dense films and bulk glasses of oxides and oxynitrides, this method's mean error, and its root-mean-square error in a change, were: density 1% low and 5% (45 cases); Young's modulus 18% low and 21% (29 cases); index 1% high and 3% (34 cases); dielectric constant κ 3% low and 37% (76 cases); Tauc gap 13% low and 23% (31 cases, and 1 with no value). Over amorphous materials of all sorts, they were 1% high and 2% for 50 bond lengths, and 1% high and 13% for 53 coordination numbers. No formation energy or thermal conductivity was compared.", "properties": {"density": {"bar": "met", "least_change_taken_as_resolved": "12%"}, "Young's modulus": {"bar": "missed, with an error in a change of 21% (23% among films), against a bar of 11% and 64% for predicting no change", "least_change_taken_as_resolved": "26%"}, "refractive index": {"bar": "missed, with an error in a change of 4.1% among films, against a bar of 3.5% and 19% for predicting no change", "least_change_taken_as_resolved": "7%"}, "dielectric constant κ": {"bar": "missed, with an error in a change of 37% (45% among films), against a bar of 15% and 90% for predicting no change", "least_change_taken_as_resolved": "57%"}, "Tauc gap": {"bar": "missed, with an error in a change of 23%, against a bar of 9% and 39% for predicting no change", "least_change_taken_as_resolved": "26%"}, "mean bond length": {"bar": "missed, with an error in a change of 2.7% among films, against a bar of 2% and 22% for predicting no change", "least_change_taken_as_resolved": "4%"}, "mean coordination number": {"bar": "missed, with an error in a change of 13% (15% among films), against a bar of 10% and 69% for predicting no change", "least_change_taken_as_resolved": "17%"}}}, "known_limit": "In the comparison with measurements, five of nine films with much La or Zr had a calculated κ of 1.6 to 1.8 times the measured one, though two of LaLuO₃ had a third too little. So a rise in κ that comes from adding either may not be real.", "atoms_in_the_cell": {"O": 71, "Ta": 18, "Zr": 13}, "density_g_per_cm3": 6.972, "youngs_modulus_gpa": 118.023, "mean_coordination": 6.097, "mean_bond_length_angstrom": 2.04, "formation_energy_ev_per_atom": -3.28, "bulk_modulus_gpa": 76.217, "shear_modulus_gpa": 47.517, "failures": [], "structure_from_the_learned_potential": {"cubic_cell_side_angstrom": 11.031, "positions_angstrom": {"O": [[2.848, 10.488, 2.774], [0.253, 2.327, 6.238], [7.258, 9.148, 10.575], [9.568, 1.537, 3.764], [6.489, 5.833, 1.869], [7.517, 9.136, 7.994], [10.753, 1.829, 1.543], [4.137, 2.017, 10.299], [4.834, 5.995, 4.198], [2.242, 3.248, 0.707], [0.155, 6.422, 5.677], [3.018, 0.269, 5.571], [2.105, 7.337, 3.836], [7.869, 1.942, 0.773], [1.634, 0.639, 0.565], [5.497, 2.574, 5.588], [3.34, 5.916, 6.724], [0.451, 9.687, 2.601], [3.488, 3.733, 4.214], [10.049, 8.45, 8.242], [5.058, 7.897, 1.581], [0.969, 9.203, 5.433], [9.037, 7.84, 5.725], [8.185, 3.944, 8.93], [9.182, 10.37, 1.581], [1.316, 9.757, 9.748], [8.506, 7.55, 1.499], [9.785, 10.063, 6.244], [8.699, 4.746, 0.523], [0.748, 0.7, 4.34], [7.875, 0.286, 5.082], [2.815, 3.123, 6.74], [8.861, 1.536, 7.31], [4.62, 8.869, 3.685], [7.166, 6.621, 10.184], [1.723, 5.113, 2.32], [1.676, 1.767, 9.373], [7.933, 6.575, 7.904], [10.075, 2.545, 9.933], [2.27, 2.093, 2.925], [5.103, 0.485, 3.397], [9.871, 8.838, 10.552], [2.256, 7.028, 9.773], [3.897, 10.029, 0.392], [9.865, 6.553, 9.759], [4.846, 6.539, 9.177], [3.775, 5.351, 1.001], [5.807, 10.73, 6.224], [0.989, 4.232, 4.669], [6.602, 1.887, 9.395], [4.902, 3.82, 8.084], [8.636, 0.208, 9.948], [3.723, 0.924, 8.145], [9.026, 4.515, 5.921], [2.55, 4.386, 9.468], [0.678, 7.363, 0.505], [9.34, 4.199, 2.915], [7.644, 6.215, 3.851], [5.85, 0.51, 0.792], [3.793, 9.495, 8.605], [3.6, 8.755, 6.241], [4.912, 2.994, 1.763], [7.234, 2.368, 3.338], [6.741, 9.712, 2.156], [1.249, 7.807, 7.739], [0.228, 4.361, 0.01], [10.937, 4.626, 8.337], [10.377, 6.654, 2.855], [5.932, 4.288, 10.593], [6.19, 5.313, 6.554], [6.581, 8.029, 5.132]], "Ta": [[9.726, 4.711, 9.841], [8.439, 5.796, 2.087], [10.803, 8.258, 6.443], [5.81, 2.429, 0.067], [0.854, 5.989, 3.776], [3.284, 3.698, 2.3], [3.317, 2.947, 8.63], [7.664, 10.659, 0.585], [8.942, 2.484, 2.354], [1.177, 0.371, 2.466], [8.458, 1.82, 9.072], [0.753, 2.35, 10.945], [8.308, 8.035, 9.356], [4.102, 10.536, 6.923], [6.293, 1.299, 4.55], [5.844, 7.243, 3.442], [4.887, 10.055, 2.032], [0.504, 8.119, 9.631]], "Zr": [[9.905, 0.896, 5.611], [1.937, 5.529, 0.119], [10.871, 4.356, 6.408], [1.997, 2.233, 5.026], [7.898, 6.14, 5.87], [6.45, 5.226, 8.659], [2.967, 10.96, 9.963], [5.375, 6.429, 0.24], [4.44, 4.462, 5.936], [7.661, 9.485, 6.074], [2.687, 9.191, 4.417], [10.252, 8.512, 1.498], [3.328, 7.399, 7.994]]}}, "structure_relaxed_by_dft": {"cubic_cell_side_angstrom": 10.994, "positions_angstrom": {"O": [[2.863, 10.514, 2.702], [0.286, 2.289, 6.241], [7.231, 9.116, 10.585], [9.586, 1.715, 3.788], [6.455, 5.846, 1.883], [7.465, 9.047, 7.974], [10.72, 1.839, 1.537], [4.116, 1.99, 10.259], [4.804, 5.961, 4.188], [2.251, 3.237, 0.678], [0.105, 6.372, 5.656], [3.02, 0.31, 5.506], [2.078, 7.283, 3.846], [7.843, 1.911, 0.747], [1.593, 0.626, 0.515], [5.52, 2.595, 5.552], [3.311, 5.892, 6.686], [0.572, 9.591, 2.648], [3.469, 3.686, 4.193], [9.998, 8.399, 8.24], [5.051, 7.91, 1.556], [0.961, 9.179, 5.468], [8.981, 7.815, 5.681], [8.129, 3.9, 8.938], [9.206, 10.36, 1.652], [1.304, 9.74, 9.656], [8.489, 7.543, 1.455], [9.735, 10.015, 6.258], [8.668, 4.592, 0.629], [0.728, 0.652, 4.314], [7.898, 0.281, 4.988], [2.79, 3.132, 6.714], [8.824, 1.495, 7.278], [4.533, 8.833, 3.653], [7.172, 6.551, 10.171], [1.693, 5.081, 2.3], [1.665, 1.788, 9.299], [7.968, 6.504, 7.891], [10.034, 2.531, 9.893], [2.228, 2.071, 2.89], [5.098, 0.479, 3.386], [9.848, 8.837, 10.546], [2.275, 7.025, 9.748], [3.876, 10.003, 0.347], [9.83, 6.536, 9.818], [4.85, 6.532, 9.127], [3.765, 5.347, 1.015], [5.814, 10.736, 6.169], [0.985, 4.191, 4.654], [6.552, 1.836, 9.348], [4.909, 3.805, 8.034], [8.619, 0.17, 9.931], [3.694, 0.929, 8.072], [9.026, 4.409, 5.956], [2.55, 4.398, 9.42], [0.701, 7.347, 0.522], [9.316, 4.271, 3.028], [7.619, 6.236, 3.857], [5.832, 0.489, 0.794], [3.792, 9.471, 8.534], [3.544, 8.749, 6.169], [4.893, 2.977, 1.748], [7.21, 2.369, 3.263], [6.734, 9.696, 2.195], [1.22, 7.717, 7.72], [0.218, 4.344, 0.023], [10.868, 4.641, 8.356], [10.325, 6.659, 2.85], [5.885, 4.269, 10.554], [6.191, 5.316, 6.51], [6.518, 8.044, 5.104]], "Ta": [[9.653, 4.689, 9.848], [8.406, 5.809, 2.109], [10.739, 8.221, 6.438], [5.798, 2.412, 0.071], [0.826, 5.938, 3.774], [3.262, 3.692, 2.279], [3.316, 2.942, 8.585], [7.662, 10.633, 0.65], [8.92, 2.582, 2.34], [1.144, 0.397, 2.421], [8.412, 1.776, 9.045], [0.744, 2.35, 10.88], [8.281, 8.01, 9.371], [4.094, 10.498, 6.849], [6.294, 1.294, 4.52], [5.803, 7.243, 3.45], [4.845, 10.015, 1.995], [0.507, 8.092, 9.607]], "Zr": [[9.895, 0.889, 5.577], [1.926, 5.52, 0.116], [10.884, 4.311, 6.431], [2.004, 2.197, 5.004], [7.937, 6.054, 5.869], [6.428, 5.2, 8.617], [2.953, 10.94, 9.882], [5.358, 6.418, 0.232], [4.436, 4.459, 5.889], [7.632, 9.46, 6.051], [2.593, 9.186, 4.323], [10.254, 8.488, 1.531], [3.314, 7.383, 7.947]]}}, "run_times": ["melt and quench on the learned potential PET-MAD-S 1.6 (with VASP's single points, to correct its pressure), 4 runs (102 atoms): 4,902 to 5,172 s each on 4 vCPUs (AMD EPYC).", "r²SCAN+rVV10 relaxation in VASP, 6 runs (98 to 102 atoms): 544 to 2,901 s each on 16 vCPUs (AMD EPYC).", "r²SCAN response to a field in VASP, 4 runs (98 to 102 atoms): 1,003 to 2,882 s each on 16 vCPUs (AMD EPYC, Intel Xeon).", "r²SCAN+rVV10 force constants in VASP, 4 runs (98 to 102 atoms): 520 to 809 s each on 16 vCPUs (AMD EPYC).", "r²SCAN+rVV10 elastic constants in VASP, 5 runs (98 to 102 atoms): 790 to 1,305 s each on 16 vCPUs (AMD EPYC, Intel Xeon).", "HSE06 levels in VASP, 4 runs (98 to 102 atoms): 275 to 381 s each on 16 vCPUs (AMD EPYC, Intel Xeon).", "r²SCAN optical spectrum in VASP, 4 runs (98 to 102 atoms): 503 to 1,409 s each on 16 vCPUs (AMD EPYC, Intel Xeon).", "r²SCAN+rVV10 elastic constants in VASP, with no result: 1,421 s on 16 vCPUs (AMD EPYC).", "melt and quench on the learned potential PET-MAD-S 1.6, 2 runs (98 to 102 atoms): 7,290 to 7,698 s each on 4 vCPUs (AMD EPYC)."]}